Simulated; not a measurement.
{"formula": "Ag4Ge2Te5", "space_group": "R-3m", "property": "optical response and colour of a metal", "method": {"name": "r²SCAN+rVV10", "program": "dft", "known_error": "In our tests on 21 metals, its reflectance near 633 nm missed the measured one by 4 percentage points in the median, but by 19 to 28 in copper, TiN and AuAl₂, and in an earlier test by 38 in VN."}, "notes": ["The spectrum is that of independent particles, without local fields or spin–orbit coupling. The free electrons' damping isn't calculated, but taken as 0.1 eV. The transitions between bands are smeared by 0.1 eV, and their lifetimes, which would smooth peaks and dips, are left out.", "A reflectance is a flat surface's at normal incidence, and the colour is that of its mirror reflection in daylight. They and ε are means over polarisations. The film is free-standing and has that mean ε, and the sunlight is AM1.5G. The sphere is far smaller than the wavelength, and a value for a range is a mean over photon energy.", "r²SCAN+rVV10 puts the filled d bands of Ag too high, so any transitions from them begin too low, in a true metal by some tenths of an eV.", "The lowest plasmon is taken as the first energy at which ε₁ rises through zero with an ε₂ under 2, or under 5 if that zero is sharp. The strongest peak of energy loss can lie far higher."], "values": {"unscreened_plasma_energy_of_free_electrons_eV": 2.54, "least_unscreened_plasma_energy_over_polarisations_eV": 1.37, "polarisation_of_plasmon_and_onset": "across c", "lowest_plasmon_eV": 4.56, "interband_onset_eV": null, "width_of_clear_window_above_plasmon_eV": 0.0, "reflectance_percent": {"450 nm": 61, "550 nm": 58, "633 nm": 52, "650 nm": 51}, "permittivity_at_633_nm": {"ε1": 15, "ε2": 23}, "interband_ε2": {"0.5 eV": 46, "0.75 eV": 27, "1 eV": 17, "1.25 eV": 15, "1.5 eV": 19, "2 eV": 25, "3 eV": 15, "5 eV": 5.0}, "colour_CIELAB": {"L*": 80, "a*": -3, "b*": -3, "C*": 4}, "sunlight_absorbed_by_an_opaque_piece_percent": 46, "daylight_through_a_10_nm_film_percent": 16, "width_of_hyperbolic_range_eV": 0.0, "absorption_of_a_small_sphere_in_water_um2_per_um3": {"400 to 700 nm": 12, "700 to 1350 nm": 4.8}, "mean_interband_ε2_from_800_to_2500_nm": 22}, "structure": {"cell": {"a": 4.239, "c": 57.159}, "sites": [["Ag", "6c", 0, 0, 0.0832], ["Ag", "6c", 0, 0, 0.1809], ["Ge", "6c", 0, 0, 0.3629], ["Te", "3a", 0, 0, 0], ["Te", "6c", 0, 0, 0.1304], ["Te", "6c", 0, 0, 0.2746]], "relaxed_in": "r²SCAN+rVV10", "starting_structure": "a calculated one from the Alexandria database"}, "ground_state": {"method": "r²SCAN+rVV10", "program": "dft", "energy_above_hull_meV_per_atom": 89, "magnetic_order": "none"}, "notes_on_the_results": {"notes": ["The free electrons' plasma energy is 2.54 eV (3.0 across c and 1.4 along c). The plasmon is given for light polarised across c, where the crystal conducts best. That polarisation's ε₁ first rises through zero at 0.96 eV, but with an ε₂ of 19 that is too damped to count as a plasmon. The lowest zero that is sharp, or has little loss, is the plasmon at 4.56 eV. By axis, the lowest plasmons are: 4.56 eV (a zero at 0.96 eV is too damped) across c and none under 8 eV (a zero at 0.15 eV is too damped) along c.", "Up to 8 eV, the mean ε₂ of the transitions between bands has local peaks of 28 at 2.2 eV and 6.0 at 5.7 eV. For light polarised across c, the ε₂ of the transitions between bands is already over 1 at 0.3 eV, the lowest energy that is looked at, so no onset is given. It is over 1 at the plasmon, so no clear window, in which it would stay under 1, opens there.", "Between 0.5 and 5 eV, a small sphere of it in water absorbs with its most prominent peak at 4.21 eV, where its cross-section for each volume is 101 μm² per μm³ and ε is −2.2 + 3.3i for the polarisation that absorbs most. The sphere's plasmon needs ε₁ near −3.5 and a small ε₂.", "From 4.56 eV to 5.78 eV, ε₁ is negative for one polarisation and positive for another, and that is the widest of several such stretches. But to count as hyperbolic it has to be larger in size than ε₂ in both, and no such range is 0.05 eV wide. Within that stretch it comes nearest at 5.20 eV, where ε is 2.1 + 5.0i across c and −2.6 + 6.0i along c."]}, "run_times": {"this_property": ["r²SCAN+rVV10 single point with independent-particle optics (11 atoms, 200 k-points, 175 bands, k·p interpolation between the k-points): 3.5 min on 4 vCPUs (Intel Xeon)."]}}